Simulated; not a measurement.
{"formula": "HfTi2Pd4As4", "space_group": "Pm", "property": "Seebeck coefficient against doping and temperature", "of": {"carriers": "electrons"}, "method": {"name": "Boltzmann equation at a constant relaxation time, on r²SCAN's bands with spin–orbit coupling", "program": "The DFT code and BoltzTraP2 26.3.1", "known_error": "In our tests on six undoped semimetals at 300 K, it had the wrong sign in four, and missed the measured coefficients by 9 to 177 μV/K. In later tests with the DFT code on ScAs and WSi₂, whose bands overlap by over 1 eV, it had the right signs, and missed their small coefficients by up to 7 μV/K. Our only test on a doped crystal whose bands overlap by over 0.1 eV in r²SCAN was Cu₃SbSe₄, which is really a semiconductor, and there it missed measured coefficients by up to 340 μV/K."}, "notes": ["BoltzTraP2 interpolated the bands from 658 k-points that symmetry leaves distinct, and misses further points near the edges by about 2 meV.", "Each mass is that of one parabolic band with as many electrons and the same conductivity or Seebeck coefficient. Those are of the electrons alone, and count the undoped crystal's own among them.", "The values without an axis are for grains of all orientations side by side. In so low a symmetry the axes are the conductivity's principal ones, which are found anew at each doping and temperature.", "While one sign of carrier conducts, the coefficient depends on how the relaxation time changes with energy, and not on its length. The second set of values has scattering in proportion to the density of states, which in doped crystals missed measurements by more, nearly always falling short, and sometimes had the wrong sign. Among undoped semimetals it had the measured sign in CoSi, NbP, NbAs, TaAs and ScAs, but on r²SCAN's bands not in Fe₂VAl.", "Doping only moves the Fermi level in the static crystal's bands, which is crude at 10²¹ per cm³. Phonon drag and polarons are left out, and whether the crystal can be so doped or so heated isn't calculated."], "caution": "Some of these results are doubtful; see the notes after them.", "values": {"net_doping_per_cm3": [1e+18, 1e+19, 1e+20, 1e+21], "seebeck_coefficient_microvolt_per_K": {"300 K": [-4, -5, -13, -38], "600 K": [12, 11, 4, -36], "900 K": [27, 27, 22, -13]}, "seebeck_coefficient_with_scattering_by_density_of_states_microvolt_per_K": {"300 K": [28, 28, 30, 6], "600 K": [39, 39, 40, 35], "900 K": [48, 48, 49, 51]}, "seebeck_coefficient_by_axis_microvolt_per_K": {"best conducting": {"300 K": [11, 11, 7, -47], "600 K": [39, 38, 32, -49], "900 K": [58, 57, 54, -27]}, "second": {"300 K": [-11, -13, -28, -22], "600 K": [0, -1, -10, -14], "900 K": [13, 13, 8, 18]}, "third": {"300 K": [-31, -31, -31, -46], "600 K": [-32, -33, -35, -52], "900 K": [-28, -28, -31, -48]}}, "conductivity_over_relaxation_time_1e18_per_ohm_m_s": {"300 K": [14, 14, 14, 20], "600 K": [18, 18, 18, 20], "900 K": [22, 22, 22, 22]}, "conductivity_over_relaxation_time_by_axis_1e18_per_ohm_m_s": {"best conducting": {"300 K": [20, 20, 19, 28], "600 K": [24, 24, 23, 26], "900 K": [30, 30, 29, 26]}, "second": {"300 K": [15, 15, 16, 21], "600 K": [20, 20, 20, 23], "900 K": [25, 25, 25, 26]}, "third": {"300 K": [7.1, 7.2, 7.5, 12], "600 K": [8.9, 8.9, 9.1, 12], "900 K": [10, 10, 11, 12]}}, "undoped_seebeck_coefficient_microvolt_per_K": {"300 K": -4, "600 K": 12, "900 K": 27}, "undoped_seebeck_coefficient_with_scattering_by_density_of_states_microvolt_per_K": {"300 K": 27, "600 K": 39, "900 K": 48}, "undoped_seebeck_coefficient_by_axis_microvolt_per_K": {"best conducting": {"300 K": 11, "600 K": 39, "900 K": 58}, "second": {"300 K": -11, "600 K": 0, "900 K": 14}, "third": {"300 K": -31, "600 K": -32, "900 K": -28}}, "undoped_conductivity_over_relaxation_time_1e18_per_ohm_m_s": {"300 K": 14, "600 K": 18, "900 K": 22}, "undoped_conductivity_over_relaxation_time_by_axis_1e18_per_ohm_m_s": {"best conducting": {"300 K": 20, "600 K": 24, "900 K": 30}, "second": {"300 K": 15, "600 K": 20, "900 K": 25}, "third": {"300 K": 7.1, "600 K": 8.9, "900 K": 10}}, "undoped_carriers_of_each_sign_per_cm3": {"300 K": 2.1e+20, "600 K": 3.6e+20, "900 K": 5.8e+20}, "fermi_level_above_the_conduction_band_bottom_eV": {"300 K": [0.07, 0.07, 0.09, 0.17], "600 K": [0.06, 0.06, 0.07, 0.15], "900 K": [0.04, 0.05, 0.05, 0.13]}, "conductivity_mass_in_electron_masses": {"300 K": [0.99, 1.0, 1.1, 1.6], "600 K": [1.5, 1.5, 1.5, 2.0], "900 K": [2.1, 2.1, 2.2, 2.6]}, "seebeck_mass_in_electron_masses": {"300 K": [1.5, 1.5, 1.6, 2.1], "600 K": [1.8, 1.8, 1.8, 1.8], "900 K": [1.8, 1.8, 1.8, 1.8]}, "highest_power_factor_over_relaxation_time_1e10_W_per_m_K2_s": {"300 K": 3.0, "600 K": 2.7, "900 K": 0.36}, "doping_at_that_power_factor_per_cm3": {"300 K": 1e+21, "600 K": 1e+21, "900 K": 1e+21}, "seebeck_coefficient_at_that_power_factor_microvolt_per_K": {"300 K": -38, "600 K": -36, "900 K": -13}, "overlap_of_these_bands_eV": 0.21}, "structure": {"cell": {"a": 6.401, "b": 3.852, "c": 7.615, "beta": 90.65}, "sites": [["Hf", "1a", 0, 0, 0], ["Ti", "1b", 0.0861, 0.5, 0.379], ["Ti", "1b", 0.5797, 0.5, 0.5044], ["Pd", "1a", 0.3962, 0, 0.2529], ["Pd", "1a", 0.9058, 0, 0.6301], ["Pd", "1b", 0.1802, 0.5, 0.7515], ["Pd", "1b", 0.6894, 0.5, 0.1229], ["As", "1a", 0.3154, 0, 0.5697], ["As", "1a", 0.8019, 0, 0.3202], ["As", "1b", 0.2844, 0.5, 0.0701], ["As", "1b", 0.7546, 0.5, 0.8038]], "relaxed_in": "r²SCAN", "starting_structure": "a calculated one from the Open Quantum Materials Database"}, "ground_state": {"method": "r²SCAN", "program": "dft", "energy_above_hull_meV_per_atom": 19, "magnetic_order": "none"}, "notes_on_the_results": {"notes": ["The undoped crystal's own electrons and holes change the coefficient by 10 μV/K or more up to 10²¹ per cm³ at 300 K, up to 10²¹ at 600 K and up to 10²¹ at 900 K, and the second set's often at heavier doping and lower temperature too. Those values, of which some even have their sign reversed, hang on the overlap, and on giving electrons and holes the same relaxation time. r²SCAN can close a real gap. HSE06 gives these bands no gap.", "The bands have an overlap of 0.21 eV, against an overlap of 0.23 eV without spin–orbit coupling. A narrow gap or an overlap can change much with the method, and these results with it.", "Within 0.3 eV of their bottom, the conduction bands have minima at a point near k = (0, 0.01, 0.4) (one valley, in one spin–orbit branch) and at the zone-boundary point k = (0, 0, 0.5) (one valley, in one spin–orbit branch, 0.01 eV higher). Here k is in the reciprocal axes of the conventional cell. Valleys with a barrier of under 15 meV between them count as one. Where the coupling parts the spins, a valley that is named for a point may lie beside it.", "If the real crystal has a gap, even HSE06 may leave it too narrow or closed, since the structure was relaxed without one, which can move the bonds that set it.", "The undoped values hang on the overlap, and the coefficient above all on the assumption that electrons and holes have the same relaxation time. At 300 K the two sets disagree even in its sign, so the bands alone don't settle it.", "The highest power factor is sought among the dopings of 10¹⁷ to 10²¹ per cm³ that give the coefficient the carriers' own sign, and leave the Fermi level within 0.5 eV of the overlap. At 300, 600 and 900 K it is still rising at one of those limits. At 300, 600 and 900 K its coefficient is under 100 μV/K in size, so the carriers' own conduction of heat would leave a poor thermoelectric."]}, "run_times": {"this_property": ["r²SCAN+SOC single point with band energies, 6 runs (11 atoms, 280 k-points): from 73 s (bands at 118 k-points) to 4.2 min (bands at 130 k-points) on 16 vCPUs, summing to 13 min.", "BoltzTraP2, band interpolation and Boltzmann transport (11 atoms, 22 bands, 658 irreducible k-points): 54 s on 4 vCPUs (AMD EPYC).", "BoltzTraP2, band interpolation and search for valleys (11 atoms, 22 bands, 658 irreducible k-points): 33 s on 4 vCPUs (AMD EPYC).", "Together these used 3.6 vCPU-hours."]}}